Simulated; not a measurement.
{"formula": "Ag3AuTe2", "space_group": "I4_132", "property": "band gap", "method": {"name": "HSE06, without phonons or spin–orbit coupling, but for the values that name the coupling", "program": "dft", "known_error": "In our tests on 80 compounds of Cu or Ag, HSE06 missed the measured gap by 0.35 eV on average, and was usually too narrow."}, "notes": ["The change that spin–orbit coupling makes to the gap is from HSE06 made self-consistent with it.", "The remaining notes are on the crystal's structure and ground state.", "The ground state's band edges weren't searched for again with spin–orbit coupling, so its gap with that may be too wide. The ground state's two gaps alone don't show whether spin–orbit coupling has inverted the bands."], "caution": "The crystal's structure or ground state is in some doubt; see the notes after the results.", "values": {"band_gap_eV": 0.61, "gap_type": "indirect, but nearly direct", "valence_top_at": "N", "conduction_bottom_at": "Γ", "least_direct_gap_eV": 0.63, "least_direct_gap_at": "Γ", "band_gap_with_spin_orbit_eV": 0.53, "gap_type_with_spin_orbit": "indirect", "least_direct_gap_with_spin_orbit_eV": 0.58}, "measured": ["Measured: band gap 0.58 eV (cubic petzite, powder, 300 K, UV-Vis-NIR diffuse reflectance)."], "structure": {"cell": {"a": 10.468}, "sites": [["Ag", "24f", 0.3569, 0, 0.25], ["Au", "8a", 0.125, 0.125, 0.125], ["Te", "16e", 0.2705, 0.2705, 0.2705]], "relaxed_in": "r²SCAN", "starting_structure": "a measured one from the Crystallography Open Database"}, "ground_state": {"method": "r²SCAN", "program": "dft", "energy_above_hull_meV_per_atom": 1, "band_gap_eV": 0.31, "band_gap_with_spin_orbit_eV": 0.24, "magnetic_order": "none"}, "notes_on_the_results": {"notes": ["The remaining notes are on the crystal's structure and ground state.", "Learned potentials relaxed some other structures of this formula and put them higher, and DFT didn't calculate them, so one may still be lower."]}, "run_times": {"this_property": ["HSE06 single point with band energies (24 atoms, 3×3×3 k-mesh, bands at 2 k-points): 78 s on 32 vCPUs (AMD EPYC).", "HSE06 single point with band energies (24 atoms, 2×2×2 k-mesh, bands at 1 k-point): 49 s on 16 vCPUs (Intel Xeon 6975P-C).", "HSE06 single point, 2 runs (24 atoms): 3.5 min (3×3×3 k-mesh) and 4.0 min (2×2×2 k-mesh) on 16 vCPUs (Intel Xeon).", "HSE06+SOC single point with band energies, 2 runs (24 atoms, 3×3×3 k-mesh): 29 min (bands at 2 k-points) and 57 min (bands at 1 k-point) on 8 vCPUs.", "Together these used 14 vCPU-hours."]}}